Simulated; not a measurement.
{"material": "V₃Si on ZnS(110)", "family": "semiconductors under one contact", "design": {"semiconductor": "ZnS", "face": "(110)", "contact": "V3Si"}, "name": "V₃Si on ZnS(110)", "semiconductor": "ZnS", "semiconductor_face": "(110)", "contact": "V3Si", "contact_structure": "A15", "contact_space_group": "Pm-3n", "spin": "none, so any magnetic order is left out", "terminating_element": null, "segregated_element": null, "method": "Periodic cells of alternating semiconductor and contact, each with two interfaces and its own orientation of the contact, which takes the strain. The learned potential PET-MAD chose each cell's endings and arrangement. Our DFT code then relaxed all but the semiconductor's middle in r²SCAN (PAW, 480 eV). A barrier joins r²SCAN's Fermi level to the bulk's HSE06 band edges through the electrostatic potential in that middle, with spin–orbit coupling in the valence edge. It and the interface energy are means of the cell's two interfaces. The interface energy is against the bulk semiconductor and the strained contact, whose strain energy is the learned potential's, at the chemical potentials given, which are in the middle of any range that is left free, and against the pure element for any added atoms. That with no reservoir has each cell at the potentials that favour it least, of those that the two crystals allow. A relaxation has settled once its forces are under 0.12 eV/Å and the next step promises under 0.03 eV, or once they are under 0.35 eV/Å and two steps have gained under 0.03 eV.", "check_against_measurements": {"summary": "The calculated electron barriers were compared with 84 published values, for cleanly laid metals and a few silicides on 16 semiconductors, and their difference between two semiconductors under one contact was 0.42 eV off (root mean square), or 0.38 eV without two partly finished cases. Diamond, SiC, GaN and ZnO were then set aside, as their barriers had been 0.6 to 1.2 eV off in separate checks of changing the contact, and on the other eleven it was 0.30 eV off, against 0.58 eV for predicting none, with barriers that were 0.16 eV too low on average, and nearly 0.4 eV on ZnS, ZnTe and CdTe. The difference between two contacts on one III–V crystal was worse than predicting none, and so was that between two nitrides or other such compounds on Si or Ge. On Ge, counting a later comparison, six of the seven contacts that were calculated under 0.35 eV measure 0.49 to 0.60. The ordered alloys, InAs, GaSb, AlSb, AlP, BP, BAs, BeTe, CdSe, the polar faces of CdS, compound contacts on any of these but Si and Ge, hole barriers, interface energies and the effect of changing the face are unchecked.", "properties": {"electron barrier": {"bar": "missed, with an error in a change of 0.42 eV, against a bar of 0.40 and 1.50 for predicting no change, once two partly finished cases are counted", "least_change_taken_as_resolved": "0.45 eV"}}, "failed": {"a barrier's change between two contacts on one III–V crystal": "an error in a change of 0.22 eV, against a bar of 0.40 and 0.17 for predicting no change", "a barrier's change between two nitrides or other such compounds on Si or Ge": "an error in a change of 0.36 eV, against a bar of 0.40 and 0.26 for predicting no change"}}, "notes": ["with one cell, the barrier is that of the arrangement found, and another search could give a different one", "every interface is clean and at 0 K; the search lets the outer 3 to 4 Å of each crystal mix, which for a reactive metal can take up most or all of the contact, as that may be only 11 Å thick", "the search is short and can miss the lowest arrangement, and the barriers have no image lowering or band bending", "the k-mesh is shifted to leave out the zone's centre, so states at a band's very edge aren't sampled; a negative barrier means that the Fermi level lies in the band, and its size is rough", "VASP supplied the band edges' small steps from the k-mesh to the true extrema, and the spin–orbit shift"], "caution": "Some of these results are doubtful; see the notes after them.", "electron_barrier_eV": 1.98, "hole_barrier_eV": 1.37, "hse06_band_gap_eV": 3.36, "interface_energy_J_per_m2": 0.62, "interface_energy_with_no_reservoir_J_per_m2": 2.0, "values_are": "means over the cells", "cells_without_a_result": 0, "barrier_standard_error_eV": 0.19, "barrier_standard_error_is": "from the difference between a cell's two interfaces", "chemical_potentials_against_the_elements_eV": {"Zn": -0.98, "S": -0.98, "V": -0.34, "Si": -1.01}, "cells": [{"contact_face": "(110)", "contact_strains_percent": [-0.2, -0.2], "area_angstrom2": 61.6, "formula": "S42Si16V56Zn34", "electron_barrier_eV": 1.98, "hole_barrier_eV": 1.37, "interface_energy_J_per_m2": 0.62, "rough_electron_barriers_at_the_semiconductors_upper_and_lower_faces_from_the_field_in_its_middle_eV": [2.18, 1.79], "k_mesh": [4, 4, 1], "largest_force_eV_per_angstrom": 0.066, "relaxation_settled": true, "thickest_mixed_layer_angstrom": 0.5, "contact_atoms": 72, "contact_atoms_over_3.6_angstrom_from_the_semiconductors": 49, "structure_from_the_learned_potential": {"lattice_angstrom": [[3.81, 5.388, 0.0], [-7.62, 5.388, 0.0], [3.562, 0.32, 40.13]], "species": ["V", "V", "V", "V", "Si", "Si", "Si", "Si", "V", "V", "V", "V", "V", "V", "V", "S", "V", "S", "S", "S", "S", "S", "Zn", "S", "Zn", "Zn", "Zn", "Zn", "Zn", "S", "S", "S", "S", "S", "S", "Zn", "Zn", "Zn", "S", "S", "S", "Zn", "Zn", "Zn", "S", "S", "S", "Zn", "Zn", "Zn", "S", "S", "S", "Zn", "Zn", "Zn", "S", "S", "S", "Zn", "Zn", "Zn", "S", "S", "S", "Zn", "Zn", "Zn", "S", "S", "S", "Zn", "Zn", "Zn", "S", "S", "S", "Zn", "Zn", "Zn", "Zn", "Zn", "Zn", "S", "S", "S", "S", "S", "Zn", "S", "S", "S", "V", "V", "V", "V", "V", "V", "V", "V", "V", "V", "V", "V", "Si", "Si", "Si", "Si", "V", "V", "V", "V", "V", "V", "V", "V", "V", "V", "V", "V", "Si", "Si", "Si", "Si", "V", "V", "V", "V", "V", "V", "V", "V", "V", "V", "V", "V", "Si", "Si", "Si", "Si", "V", "V", "V", "V", "V", "V", "V", "V"], "cartesian_positions_angstrom": [[-4.361, 3.828, -15.026], [0.364, 6.442, -15.013], [-3.452, 9.173, -15.03], [-0.528, 1.132, -14.987], [-2.022, 7.206, -14.458], [1.782, 4.446, -14.385], [-5.756, 5.888, -14.245], [-1.985, 3.069, -14.159], [-0.765, 5.14, -13.303], [-3.402, 5.158, -13.286], [0.405, 2.597, -13.26], [-4.375, 7.862, -13.239], [-0.138, 7.675, -12.826], [-2.144, 9.277, -12.736], [2.038, 6.216, -12.553], [-2.26, 6.867, -12.176], [-1.895, 3.043, -11.594], [-4.134, 9.732, -11.613], [0.147, 4.146, -11.414], [-4.032, 4.073, -11.296], [1.926, 6.875, -9.762], [-5.73, 6.808, -9.674], [-3.724, 10.806, -9.519], [-1.943, 6.69, -9.39], [-0.003, 5.531, -9.392], [-3.905, 5.528, -9.26], [-5.71, 8.025, -7.724], [-1.88, 2.753, -7.663], [-1.948, 8.075, -7.577], [-3.84, 9.45, -7.647], [0.047, 4.05, -7.628], [-3.834, 3.996, -7.557], [-1.911, 6.721, -5.677], [-5.716, 6.748, -5.74], [-1.898, 1.371, -5.766], [-3.82, 5.394, -5.69], [-7.618, 5.391, -5.726], [0.009, 5.396, -5.71], [-3.81, 4.041, -3.81], [-3.81, 9.429, -3.81], [0.0, 4.041, -3.81], [-1.905, 8.082, -3.81], [-5.715, 8.082, -3.81], [-1.905, 2.694, -3.81], [-1.905, 6.735, -1.905], [-5.715, 6.735, -1.905], [-1.905, 1.347, -1.905], [-3.81, 5.388, -1.905], [-3.81, 10.776, -1.905], [0.0, 5.388, -1.905], [-3.81, 4.041, 0.0], [-3.81, 9.429, 0.0], [0.0, 4.041, 0.0], [-1.905, 8.082, 0.0], [-5.715, 8.082, 0.0], [-1.905, 2.694, 0.0], [-1.905, 6.735, 1.905], [-5.715, 6.735, 1.905], [-1.905, 1.347, 1.905], [-3.81, 5.388, 1.905], [-7.62, 5.388, 1.905], [0.0, 5.388, 1.905], [-3.81, 4.041, 3.81], [-3.81, 9.429, 3.81], [0.0, 4.041, 3.81], [-1.905, 8.082, 3.81], [-5.715, 8.082, 3.81], [-1.905, 2.694, 3.81], [-1.905, 6.748, 5.728], [-5.718, 6.746, 5.731], [-1.904, 1.362, 5.722], [-3.814, 5.395, 5.711], [-7.62, 5.39, 5.723], [0.003, 5.399, 5.697], [0.01, 4.02, 7.588], [-3.813, 4.036, 7.616], [-3.822, 9.423, 7.619], [-1.899, 2.679, 7.687], [-1.924, 8.078, 7.692], [-5.707, 8.04, 7.715], [0.009, 5.748, 9.06], [-3.819, 5.697, 9.193], [3.79, 5.542, 9.376], [1.896, 6.82, 9.61], [-1.894, 6.797, 9.62], [-5.73, 6.796, 9.656], [-3.896, 9.649, 11.51], [-3.808, 4.359, 12.055], [-5.92, 5.005, 12.61], [-2.191, 1.867, 13.01], [-2.068, 6.403, 13.018], [1.342, 3.337, 13.067], [-3.828, 8.1, 13.397], [3.123, 5.513, 13.461], [-0.62, 8.134, 13.476], [0.073, 5.34, 13.518], [-2.259, 4.147, 14.186], [-4.099, 5.536, 14.287], [-0.438, 2.743, 14.453], [-6.076, 6.816, 14.479], [-2.757, 9.444, 15.048], [2.076, 4.176, 15.158], [1.011, 6.711, 15.213], [-1.74, 6.884, 15.263], [-4.14, 3.478, 15.934], [-4.159, 7.497, 15.971], [-0.384, 4.766, 15.992], [-0.349, 0.728, 16.006], [-2.746, 5.46, 16.783], [1.081, 2.776, 16.814], [-1.795, 2.766, 16.799], [-5.584, 5.452, 16.775], [1.552, 5.457, 17.647], [-2.254, 8.159, 17.621], [-0.354, 6.814, 17.636], [-4.157, 9.496, 17.63], [-3.688, 4.118, 18.453], [0.128, 1.42, 18.474], [-0.83, 4.109, 18.475], [-4.64, 6.809, 18.459], [-2.262, 6.136, 19.286], [1.554, 3.439, 19.297], [-2.258, 2.095, 19.288], [-6.066, 4.789, 19.283], [-0.828, 8.16, 20.118], [2.984, 5.461, 20.127], [0.124, 5.464, 20.119], [-3.684, 8.158, 20.12], [-0.351, 2.761, 20.944], [-4.164, 5.462, 20.944], [-2.256, 4.115, 20.937], [-6.066, 6.804, 20.952], [-1.783, 6.811, 21.776], [2.029, 4.107, 21.778], [1.07, 6.798, 21.766], [-2.741, 9.496, 21.781], [-4.165, 3.446, 22.608], [-0.36, 0.737, 22.622], [-0.346, 4.792, 22.6], [-4.164, 7.481, 22.615], [-2.73, 5.465, 23.433], [1.08, 2.759, 23.458], [-1.759, 2.803, 23.349], [-5.575, 5.486, 23.399], [1.538, 5.42, 24.286], [-2.261, 8.143, 24.254], [-0.354, 6.815, 24.245], [-4.211, 9.467, 24.289]]}, "structure_relaxed_in_r2scan": {"lattice_angstrom": [[3.81, 5.388, 0.0], [-7.62, 5.388, 0.0], [3.566, 0.333, 40.143]], "species": ["V", "V", "V", "V", "Si", "Si", "Si", "Si", "V", "V", "V", "V", "V", "V", "V", "S", "V", "S", "S", "S", "S", "S", "Zn", "S", "Zn", "Zn", "Zn", "Zn", "Zn", "S", "S", "S", "S", "S", "S", "Zn", "Zn", "Zn", "S", "S", "S", "Zn", "Zn", "Zn", "S", "S", "S", "Zn", "Zn", "Zn", "S", "S", "S", "Zn", "Zn", "Zn", "S", "S", "S", "Zn", "Zn", "Zn", "S", "S", "S", "Zn", "Zn", "Zn", "S", "S", "S", "Zn", "Zn", "Zn", "S", "S", "S", "Zn", "Zn", "Zn", "Zn", "Zn", "Zn", "S", "S", "S", "S", "S", "Zn", "S", "S", "S", "V", "V", "V", "V", "V", "V", "V", "V", "V", "V", "V", "V", "Si", "Si", "Si", "Si", "V", "V", "V", "V", "V", "V", "V", "V", "V", "V", "V", "V", "Si", "Si", "Si", "Si", "V", "V", "V", "V", "V", "V", "V", "V", "V", "V", "V", "V", "Si", "Si", "Si", "Si", "V", "V", "V", "V", "V", "V", "V", "V"], "cartesian_positions_angstrom": [[-4.395, 3.788, -15.047], [0.347, 6.441, -15.01], [-3.456, 9.159, -15.071], [-0.554, 1.11, -15.006], [-2.037, 7.161, -14.493], [1.764, 4.421, -14.391], [-5.763, 5.888, -14.268], [-2.026, 3.058, -14.204], [-0.784, 5.108, -13.341], [-3.444, 5.117, -13.302], [0.324, 2.583, -13.3], [-4.333, 7.883, -13.3], [-0.139, 7.666, -12.826], [-2.145, 9.255, -12.78], [1.999, 6.238, -12.602], [-2.297, 6.859, -12.196], [-1.907, 3.114, -11.652], [-4.13, 9.814, -11.669], [0.167, 4.1, -11.442], [-4.051, 4.072, -11.293], [1.936, 6.893, -9.753], [-5.706, 6.812, -9.671], [-3.72, 10.834, -9.52], [-1.912, 6.69, -9.359], [0.034, 5.532, -9.379], [-3.884, 5.549, -9.225], [-5.695, 8.019, -7.715], [-1.872, 2.741, -7.659], [-1.939, 8.083, -7.557], [-3.83, 9.45, -7.654], [0.056, 4.039, -7.619], [-3.824, 3.996, -7.545], [-1.908, 6.721, -5.671], [-5.713, 6.746, -5.735], [-1.895, 1.363, -5.762], [-3.817, 5.398, -5.679], [-7.614, 5.386, -5.724], [0.01, 5.393, -5.706], [-3.81, 4.041, -3.81], [-3.81, 9.429, -3.81], [0.0, 4.041, -3.81], [-1.905, 8.082, -3.81], [-5.715, 8.082, -3.81], [-1.905, 2.694, -3.81], [-1.905, 6.735, -1.905], [-5.715, 6.735, -1.905], [-1.905, 1.347, -1.905], [-3.81, 5.388, -1.905], [-3.81, 10.776, -1.905], [0.0, 5.388, -1.905], [-3.81, 4.041, 0.0], [-3.81, 9.429, 0.0], [0.0, 4.041, 0.0], [-1.905, 8.082, 0.0], [-5.715, 8.082, 0.0], [-1.905, 2.694, 0.0], [-1.905, 6.735, 1.905], [-5.715, 6.735, 1.905], [-1.905, 1.347, 1.905], [-3.81, 5.388, 1.905], [-7.62, 5.388, 1.905], [0.0, 5.388, 1.905], [-3.81, 4.041, 3.81], [-3.81, 9.429, 3.81], [0.0, 4.041, 3.81], [-1.905, 8.082, 3.81], [-5.715, 8.082, 3.81], [-1.905, 2.694, 3.81], [-1.9, 6.751, 5.727], [-5.714, 6.748, 5.729], [-1.902, 1.362, 5.718], [-3.81, 5.401, 5.698], [-7.618, 5.395, 5.711], [0.004, 5.4, 5.686], [0.014, 4.022, 7.583], [-3.806, 4.045, 7.607], [-3.813, 9.428, 7.61], [-1.898, 2.689, 7.67], [-1.912, 8.091, 7.68], [-5.699, 8.051, 7.706], [0.019, 5.755, 9.041], [-3.802, 5.71, 9.174], [3.805, 5.572, 9.337], [1.906, 6.83, 9.597], [-1.88, 6.815, 9.616], [-5.713, 6.807, 9.65], [-3.875, 9.649, 11.482], [-3.797, 4.359, 12.088], [-5.919, 5.014, 12.585], [-2.221, 1.835, 13.046], [-2.096, 6.392, 13.071], [1.374, 3.395, 13.09], [-3.822, 8.106, 13.388], [3.092, 5.484, 13.433], [-0.633, 8.11, 13.474], [0.03, 5.319, 13.512], [-2.27, 4.16, 14.254], [-4.122, 5.512, 14.315], [-0.429, 2.742, 14.452], [-6.086, 6.812, 14.48], [-2.762, 9.449, 15.056], [2.038, 4.155, 15.214], [0.997, 6.727, 15.241], [-1.745, 6.857, 15.292], [-4.158, 3.462, 15.975], [-4.156, 7.505, 15.974], [-0.381, 4.763, 16.03], [-0.371, 0.715, 16.024], [-2.772, 5.435, 16.795], [1.063, 2.73, 16.805], [-1.785, 2.778, 16.816], [-5.579, 5.466, 16.775], [1.544, 5.459, 17.646], [-2.272, 8.16, 17.633], [-0.352, 6.807, 17.642], [-4.164, 9.484, 17.632], [-3.683, 4.125, 18.483], [0.112, 1.422, 18.507], [-0.841, 4.117, 18.502], [-4.636, 6.808, 18.466], [-2.261, 6.138, 19.295], [1.549, 3.431, 19.294], [-2.264, 2.095, 19.294], [-6.065, 4.796, 19.281], [-0.834, 8.161, 20.117], [2.985, 5.457, 20.124], [0.125, 5.46, 20.135], [-3.684, 8.156, 20.119], [-0.354, 2.76, 20.938], [-4.172, 5.468, 20.954], [-2.267, 4.113, 20.94], [-6.067, 6.807, 20.966], [-1.798, 6.801, 21.799], [2.009, 4.097, 21.774], [1.053, 6.792, 21.781], [-2.752, 9.493, 21.777], [-4.179, 3.442, 22.588], [-0.37, 0.725, 22.633], [-0.354, 4.781, 22.6], [-4.168, 7.483, 22.604], [-2.732, 5.46, 23.445], [1.085, 2.766, 23.444], [-1.774, 2.784, 23.342], [-5.587, 5.484, 23.419], [1.52, 5.409, 24.289], [-2.28, 8.147, 24.256], [-0.374, 6.815, 24.228], [-4.216, 9.451, 24.308]]}}], "notes_on_the_results": {"notes": ["in cell 1 the two interfaces together are rich in the semiconductor's anions, as the search could choose among a face's endings and add atoms; a real contact with fewer to draw on could have another barrier", "the search could add or remove atoms at the chemical potentials given, as if from a reservoir, and the interface energy includes what that gained; had the two crystals been their only source, with pure elements left over, the same cells would give 2.00 J/m², or less if those elements reacted in turn", "the calculated gap is 0.2 to 0.4 eV narrower than the measured one"]}, "run_times": ["structure search with the learned potential PET-MAD (148 atoms): 1,111 s on 16 vCPUs (AMD EPYC).", "r²SCAN relaxation in our DFT code (148 atoms): 212 s on 16 vCPUs (AMD EPYC).", "r²SCAN single point in our DFT code (148 atoms): 1,231 s on 16 vCPUs (Intel Xeon)."]}